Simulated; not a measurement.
{"material": "amorphous SiO₂/largely crystalline HfO₂ with an oxide layer of 75% B and 25% In", "family": "dipole layers between amorphous silica and largely crystalline hafnia", "design": {"dopant": "B", "codopant": "In", "share": 25}, "added_cations_1e14_per_cm2": {"B": 5.44, "In": 1.81}, "method": "Learned potentials made this structure. NEP89 quenched the two films, and PET-MAD relaxed them, and then, with every mass set to 25 u, melted the middle of the stack at 5000 K, held it at 3200 K for 4.5 ps, cooled it to 1400 K in 9 ps and then to 100 K, and relaxed it. r²SCAN at 500 eV (PAW, Γ point, dipole correction) then relaxed it for up to 12 steps, towards 0.12 eV/Å. Atoms tagged 0 stayed where the potentials put them, and those tagged 2 moved as one body. The undoped stacks' and crystalline oxides' values were calculated beforehand in the DFT code, with the same PAW files. A threshold shift is the vacuum step of a blank, which is the same stack with a layer of HfO₂, less this stack's.", "check_against_measurements": "This method missed its check: for six elements, differences between mean shifts were 0.32 V off, where 0.25 was allowed and predicting no change gives 0.44. That supports a large change's direction, and not its size. The other quantities are unchecked. No measured shift was compared for B. No measured shift was compared for In.", "limits": "There is no silicon channel, gate metal or fixed charge, and the layer was put at the interface by hand. The potentials have no explicit long-range electrostatics. PET-MAD's energies favour large dipoles more than r²SCAN's do, so it probably exaggerates differences between layers. The slab's free faces can set its gap. The melt's height is fixed by an assumed volume for each oxide, which the added thickness mostly repeats.", "note": "This is one small glass. Its step scatters from glass to glass by 0.6 to 1.2 V, depending on the layer, so only the mean of many is a prediction. A state's shares are as the DFT code divides it among the atoms, and another division would give other shares.", "zero_of_the_shifts": "The blank only adds HfO₂ to HfO₂, which should shift nothing, yet its vacuum step lies 0.26 ± 0.05 V from that of the stack with no layer, for an unknown cause. So the zero of these shifts is unsure by about that much, and those from the blank were mostly more negative than the measured ones. This layer's mean shift is negative from the blank and positive from the stack with no layer, so the calculation doesn't show which way it moves a threshold.", "threshold_shift_of_all_cells_V": {"mean": -0.153, "standard_error": 0.076, "cells": 126, "mean_from_the_stack_with_no_layer": 0.111}, "r2SCAN": {"vacuum_step_hafnia_less_silica_eV": -1.31, "slab_gap_eV": 3.479, "highest_filled_state_shares": {"Si": 0.0, "O": 0.94, "Hf": 0.01, "B": 0.03, "In": 0.01}, "lowest_empty_state_shares": {"Si": 0.02, "O": 0.53, "Hf": 0.05, "B": 0.03, "In": 0.38}, "threshold_shift_V": 0.459, "largest_force_left_eV_per_angstrom": 0.079, "dopants": {"B": {"effective_coordination_number": 2.97, "oxygen_bond_angstrom": 1.376, "share_of_its_oxygens_on_Si": 0.12, "share_of_its_oxygens_on_Hf": 0.62}, "In": {"effective_coordination_number": 4.21, "oxygen_bond_angstrom": 2.109, "share_of_its_oxygens_on_Si": 0.11, "share_of_its_oxygens_on_Hf": 0.78}}, "Si_O_Si_bridges": 46, "oxygens_on_one_Si": 4, "O_O_bonds": 0}, "structure_from_the_learned_potentials": {"cell_angstrom": [10.5, 10.5, 29.0], "elements": "Si O Si O O O O O O Si O O O O Si Si O Si O Si O O O O Si O Si Si O O Si O O Si Si Si O O O Si O Si O O O Si Si Si Si O O O O O O O O O O O Si Si O O Si O O Si O O O O O O O Hf Hf O O Hf O O O Hf O O Hf O Hf O O Hf O Hf O O Hf Hf O O Hf O O Hf O O O O Hf Hf Hf O O O O O Hf O Hf O O O O O O O O Hf Hf O O O Hf Hf Hf O O O O O O Hf Hf O O B In B B O B O O O O B O O O O In O O B", "tags": "00010100001101010001111001111001111101100101001000011001000111011110001111212111112121212121211111221211212122221112212222211211122122121222122211111111111111111111", "positions_angstrom": [[9.522, 5.212, 6.705], [1.116, 10.161, 7.915], [8.882, 2.516, 6.698], [0.646, 9.959, 12.701], [2.77, 6.05, 5.872], [8.137, 2.925, 12.617], [8.828, 3.955, 5.921], [6.67, 3.954, 9.271], [2.35, 8.626, 5.99], [1.227, 9.735, 6.326], [8.038, 7.711, 16.535], [8.966, 5.497, 12.959], [7.623, 1.512, 6.431], [4.479, 8.497, 10.191], [9.323, 7.994, 6.645], [3.369, 4.396, 9.473], [2.025, 3.406, 5.61], [4.542, 7.228, 9.156], [2.175, 1.933, 7.661], [0.919, 0.837, 13.49], [8.096, 0.258, 11.875], [0.809, 1.777, 9.904], [1.663, 1.874, 12.422], [5.944, 7.46, 8.337], [6.15, 8.318, 6.957], [3.498, 6.337, 14.297], [9.439, 7.009, 13.324], [0.621, 8.81, 11.593], [2.898, 0.232, 9.694], [8.635, 5.38, 8.072], [1.447, 2.0, 6.203], [7.817, 8.636, 10.313], [6.35, 2.044, 10.991], [7.64, 9.169, 11.871], [9.065, 4.156, 12.061], [1.207, 2.796, 11.138], [1.71, 0.561, 5.483], [4.29, 3.11, 9.738], [4.869, 10.048, 14.734], [3.375, 7.465, 6.441], [9.518, 6.581, 5.862], [7.256, 1.626, 12.227], [7.717, 8.217, 6.537], [4.19, 5.784, 9.839], [3.365, 7.484, 8.066], [2.111, 4.739, 6.586], [3.378, 9.571, 10.738], [8.258, 4.146, 9.048], [6.875, 0.624, 7.597], [3.033, 4.495, 7.882], [9.944, 7.774, 8.151], [6.142, 9.182, 12.512], [0.059, 3.63, 11.863], [5.924, 9.937, 7.049], [8.842, 2.826, 8.296], [10.212, 9.329, 10.307], [4.935, 7.755, 5.986], [0.576, 4.932, 7.085], [10.242, 9.147, 5.956], [2.121, 8.604, 11.063], [8.987, 9.094, 9.237], [5.81, 2.675, 9.651], [5.98, 1.523, 8.589], [0.199, 7.42, 12.348], [5.191, 10.346, 13.133], [8.72, 4.526, 10.525], [8.316, 8.066, 12.841], [1.67, 0.915, 8.813], [10.326, 1.927, 6.326], [8.086, 10.448, 8.442], [2.151, 4.001, 10.506], [3.922, 10.319, 12.111], [3.314, 3.632, 18.822], [8.616, 6.418, 19.856], [1.514, 4.745, 23.513], [3.256, 10.472, 15.995], [8.519, 6.19, 21.983], [10.057, 7.114, 17.431], [9.774, 7.143, 14.938], [3.301, 8.658, 19.425], [9.493, 1.245, 17.681], [1.478, 1.297, 19.791], [6.762, 2.355, 21.507], [10.11, 2.121, 19.333], [1.507, 2.302, 23.45], [5.631, 8.077, 17.162], [3.263, 3.598, 23.089], [0.834, 6.16, 19.485], [6.764, 3.604, 23.093], [3.258, 10.216, 18.153], [5.017, 9.996, 23.509], [2.204, 5.148, 18.262], [10.261, 7.597, 21.492], [3.342, 1.652, 19.091], [8.431, 0.963, 19.967], [3.674, 1.805, 16.959], [10.156, 7.954, 19.406], [6.826, 10.409, 19.339], [6.767, 10.324, 21.696], [8.52, 10.002, 23.507], [6.697, 4.243, 19.563], [3.267, 5.068, 21.697], [5.432, 8.838, 19.565], [6.754, 7.311, 18.844], [10.263, 10.324, 21.686], [5.49, 5.96, 19.829], [3.262, 2.347, 21.501], [8.633, 3.647, 19.501], [5.017, 0.939, 21.987], [10.267, 8.851, 23.075], [1.515, 0.936, 21.974], [10.256, 2.351, 21.496], [3.98, 3.416, 14.539], [7.225, 0.357, 17.421], [8.173, 8.825, 19.216], [8.515, 2.309, 23.459], [5.017, 6.187, 21.986], [3.17, 7.056, 18.307], [3.268, 8.85, 23.079], [6.777, 7.603, 21.501], [3.27, 7.596, 21.497], [3.269, 10.32, 21.689], [5.011, 4.748, 23.517], [1.947, 0.651, 14.734], [0.546, 3.772, 18.586], [1.516, 7.554, 23.445], [1.323, 8.92, 19.626], [9.484, 5.122, 18.361], [4.841, 3.415, 16.782], [8.526, 7.559, 23.458], [6.766, 5.075, 21.704], [0.398, 4.2, 14.499], [8.515, 0.943, 21.981], [1.516, 6.182, 21.979], [4.077, 7.173, 16.313], [5.01, 2.305, 23.463], [2.793, 8.589, 16.01], [5.022, 7.555, 23.456], [8.516, 4.753, 23.514], [10.266, 5.069, 21.693], [5.049, 0.943, 19.898], [6.772, 8.852, 23.085], [10.262, 3.599, 23.085], [1.518, 9.996, 23.5], [5.906, 2.966, 18.361], [9.291, 7.329, 16.248], [6.798, 8.981, 15.527], [5.227, 4.019, 14.343], [0.17, 4.606, 15.786], [6.129, 3.666, 15.282], [8.868, 0.768, 14.782], [9.505, 4.597, 16.437], [5.395, 5.098, 13.476], [8.328, 10.035, 14.606], [5.556, 7.203, 14.715], [8.339, 1.088, 16.971], [7.296, 5.405, 18.056], [1.378, 5.082, 16.411], [8.313, 1.618, 15.713], [6.078, 1.206, 13.279], [2.347, 4.627, 14.442], [3.936, 5.181, 16.796], [9.974, 1.244, 14.089], [4.872, 6.24, 14.042]]}, "structure_after_r2SCAN": {"cell_angstrom": [10.5, 10.5, 29.0], "elements": "Si O Si O O O O O O Si O O O O Si Si O Si O Si O O O O Si O Si Si O O Si O O Si Si Si O O O Si O Si O O O Si Si Si Si O O O O O O O O O O O Si Si O O Si O O Si O O O O O O O Hf Hf O O Hf O O O Hf O O Hf O Hf O O Hf O Hf O O Hf Hf O O Hf O O Hf O O O O Hf Hf Hf O O O O O Hf O Hf O O O O O O O O Hf Hf O O O Hf Hf Hf O O O O O O Hf Hf O O B In B B O B O O O O B O O O O In O O B", "tags": "00010100001101010001111001111001111101100101001000011001000111011110001111212111112121212121211111221211212122221112212222211211122122121222122211111111111111111111", "positions_angstrom": [[9.522, 5.212, 6.705], [1.116, 10.161, 7.915], [8.882, 2.516, 6.698], [0.823, 9.963, 12.554], [2.77, 6.05, 5.872], [8.136, 2.896, 12.552], [8.828, 3.955, 5.921], [6.67, 3.954, 9.271], [2.35, 8.626, 5.99], [1.227, 9.735, 6.326], [8.244, 7.636, 16.326], [9.038, 5.471, 12.9], [7.623, 1.512, 6.431], [4.532, 8.524, 10.148], [9.323, 7.994, 6.645], [3.374, 4.415, 9.464], [2.025, 3.406, 5.61], [4.542, 7.228, 9.156], [2.175, 1.933, 7.661], [1.068, 0.846, 13.344], [8.127, 0.238, 11.727], [0.802, 1.775, 9.871], [1.82, 1.915, 12.32], [5.944, 7.46, 8.337], [6.15, 8.318, 6.957], [3.749, 6.293, 13.932], [9.514, 6.997, 13.154], [0.678, 8.828, 11.442], [2.927, 0.262, 9.665], [8.635, 5.38, 8.072], [1.447, 2.0, 6.203], [7.884, 8.555, 10.225], [6.296, 2.038, 10.988], [7.69, 9.139, 11.75], [9.075, 4.121, 12.02], [1.236, 2.801, 11.076], [1.71, 0.561, 5.483], [4.279, 3.122, 9.723], [4.988, 9.933, 14.596], [3.375, 7.465, 6.441], [9.518, 6.581, 5.862], [7.284, 1.588, 12.147], [7.717, 8.217, 6.537], [4.191, 5.795, 9.849], [3.365, 7.484, 8.066], [2.111, 4.739, 6.586], [3.406, 9.572, 10.671], [8.258, 4.146, 9.048], [6.875, 0.624, 7.597], [3.033, 4.495, 7.882], [9.944, 7.774, 8.151], [6.181, 9.155, 12.334], [0.021, 3.52, 11.766], [5.924, 9.937, 7.049], [8.842, 2.826, 8.296], [10.239, 9.418, 10.221], [4.935, 7.755, 5.986], [0.576, 4.932, 7.085], [10.242, 9.147, 5.956], [2.159, 8.567, 10.885], [9.023, 9.097, 9.175], [5.798, 2.682, 9.641], [5.98, 1.523, 8.589], [0.202, 7.43, 12.12], [5.25, 10.29, 13.014], [8.72, 4.552, 10.508], [8.336, 8.04, 12.754], [1.67, 0.915, 8.813], [10.326, 1.927, 6.326], [8.086, 10.448, 8.442], [2.143, 4.043, 10.482], [3.94, 10.296, 12.054], [3.62, 3.572, 18.492], [8.907, 6.351, 19.508], [1.802, 4.672, 23.148], [3.381, 10.375, 15.799], [8.807, 6.117, 21.618], [10.323, 7.075, 17.139], [9.972, 7.172, 14.712], [3.598, 8.553, 19.112], [9.742, 1.182, 17.306], [1.749, 1.243, 19.43], [7.05, 2.282, 21.142], [10.391, 2.055, 18.96], [1.795, 2.229, 23.085], [5.824, 7.985, 16.829], [3.551, 3.525, 22.724], [1.124, 6.085, 19.146], [7.052, 3.532, 22.728], [3.5, 10.154, 17.885], [5.305, 9.923, 23.145], [2.503, 5.071, 17.925], [10.549, 7.524, 21.127], [3.631, 1.6, 18.764], [8.726, 0.89, 19.606], [3.964, 1.73, 16.635], [10.442, 7.907, 19.079], [7.106, 10.328, 19.032], [7.055, 10.251, 21.331], [8.808, 9.929, 23.142], [6.983, 4.166, 19.204], [3.555, 4.996, 21.333], [5.714, 8.752, 19.216], [7.051, 7.234, 18.465], [10.552, 10.251, 21.321], [5.779, 5.881, 19.464], [3.55, 2.274, 21.137], [8.931, 3.572, 19.158], [5.305, 0.866, 21.622], [10.555, 8.778, 22.711], [1.803, 0.863, 21.61], [10.544, 2.278, 21.131], [4.297, 3.365, 14.17], [7.473, 0.257, 17.113], [8.449, 8.752, 18.896], [8.803, 2.236, 23.094], [5.305, 6.114, 21.621], [3.444, 6.968, 17.981], [3.556, 8.777, 22.715], [7.065, 7.53, 21.136], [3.559, 7.523, 21.132], [3.557, 10.247, 21.324], [5.299, 4.675, 23.153], [2.058, 0.647, 14.603], [0.84, 3.701, 18.216], [1.804, 7.481, 23.08], [1.623, 8.836, 19.318], [9.786, 5.056, 18.038], [5.132, 3.338, 16.42], [8.815, 7.486, 23.093], [7.054, 5.002, 21.339], [0.69, 4.184, 14.174], [8.803, 0.87, 21.616], [1.804, 6.109, 21.614], [4.274, 7.101, 15.957], [5.298, 2.232, 23.098], [2.937, 8.486, 15.751], [5.31, 7.482, 23.091], [8.804, 4.68, 23.149], [10.554, 4.996, 21.328], [5.338, 0.877, 19.546], [7.06, 8.779, 22.721], [10.55, 3.526, 22.72], [1.806, 9.923, 23.135], [6.208, 2.893, 17.993], [9.509, 7.297, 16.016], [7.02, 8.908, 15.266], [5.531, 4.012, 13.997], [0.467, 4.598, 15.454], [6.429, 3.698, 14.946], [9.025, 0.777, 14.547], [9.799, 4.593, 16.099], [5.669, 5.087, 13.117], [8.554, 10.011, 14.419], [5.793, 7.184, 14.38], [8.541, 1.043, 16.668], [7.599, 5.321, 17.716], [1.679, 5.063, 16.07], [8.42, 1.635, 15.439], [6.164, 1.12, 13.23], [2.65, 4.544, 14.096], [4.215, 5.102, 16.446], [10.108, 1.279, 13.854], [5.133, 6.222, 13.688]]}, "run_times": ["melt and quench of 2 cells with the learned potential PET-MAD, 64 runs (164 atoms): 2,029 to 5,369 s each on 4 vCPUs (AMD EPYC, Intel Xeon).", "r²SCAN relaxation, 127 runs (164 atoms): 110 to 740 s each on 16 vCPUs (AMD EPYC, Intel Xeon).", "HSE06 single point, 4 runs (164 atoms): 589 to 679 s each on 16 vCPUs (AMD EPYC)."]}